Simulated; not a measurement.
{"film": "amorphous Ga₂O₃", "defect": "two H in an oxygen vacancy", "series": "Pairs of H in oxygen vacancies in amorphous Ga₂O₃, from site to site", "method": "Plane-wave PAW DFT in our DFT code, at the one k-point (¼, ¼, ¼) and at the film's own fixed lattice. r²SCAN found the structures, with the middle of a smooth cutoff at 330 eV in the searches and then at 540 eV. HSE06, DD-PBE0 and HISS are single points at those structures, at 510 eV. DD-PBE0 has 1/ε∞ = 0.307 of exact exchange, by the film's calculated ε∞, and HISS is a double range-separated hybrid. An even number of electrons was relaxed without spin, and then tested for a lower magnetic state in r²SCAN, but in the hybrids only at saddles with a narrow gap. \"HSE06, relaxed\" is no single point, but has each structure converged again in HSE06. At each charge DFT relaxed starting structures about the site, and for a full shell that stayed there a learned potential proposed more. The lowest form at the site was taken, which needn't be the lowest in the cell. Where hops were searched, it then settled, step by step, into any lower minimum that it reaches with its electrons kept, either over less than 0.2 eV or, if that minimum is no hop away, by a way no higher than its lowest hop. Values are for the settled form unless they say otherwise. At charge 0 only forms with both H on metals were searched, and others may lie lower. At +2, which was searched less widely, the pair is H₂, or one H on metal with a hydroxyl near it. A formation energy has the Fermi level at the conduction edge, counts O from ½O₂ and H from ½H₂ at rest, and has Kumagai and Oba's correction for a charge's images. A level (q/q′) is the Fermi level at which those charges tie. Levels are counted from the same method's conduction edge in the perfect cell, with its atoms at rest, so a negative one is in the gap and a positive one in the band. That edge is at Γ, from a 2×2×2 mesh. Electrons that spread over more than a quarter of the atoms are the band's, and give no value. Atoms' shares and charges, lengths and harmonic wavenumbers are r²SCAN's. A free energy adds the ideal gas and three modes for each atom that comes or goes, and no other change in the film's vibrations or edges. To see whether the glass itself had relaxed, each full shell's form was undone, with any missing O put back in the best of up to 25 holes. A form one hop away wasn't, and may include such a gain. It's the end of one of the lowest few hops, and others may end lower. In, Ga and Zn count as bonded to O within 2.65, 2.35 and 2.5 Å, and to H within 2.45, 2.2 and 2.25. A bond to O is broken or made if it passes that by 0.15 Å on both sides. Coordinates are in Å from the O, the vacant site, the H or the middle of two H.", "film's_making": "The film is modelled by 8 cubic, periodic and stoichiometric cells of 180 atoms, with no surface and no hydrogen of their own. A learned potential cooled each from a melt, at 10 K/ps from 1,900 to 700 K, at no pressure. r²SCAN relaxed the cells to zero pressure, though a cube keeps a shear stress of about 1 GPa, and aged them: it put a vacancy (neutral, and +2) or a proton at each O, or a hydride beside each metal atom, relaxed, undid that and relaxed again, and kept any form that was over 0.04 eV lower with no O–O or metal–metal bond. A wider search can still find lower ones. A sputtered or ALD film isn't made so, and its structure may differ.", "known_errors": "At 34 sites r²SCAN's search was repeated with twice the effort and another seed. Of their 60 forms, 49 kept their energy within 0.05 eV. Seven came out lower, by up to 0.4 eV (about 30% of r²SCAN's gap), and four higher, by up to 0.75. Forms in five compositions were relaxed again in cells eight times as large, in r²SCAN at the lower cutoff and with no new search. Some bare vacancies then gave their electrons to the band, and fell by 0.4 to 1.5 eV (30% of r²SCAN's gap or more), so the small cell can hold forms that a film wouldn't. They were all three neutral ones whose filled level lay within 0.3 eV of the conduction edge, three of 13 from there to 0.7, and seven of nine at +1 within 0.6, but none of 13 deeper forms. With electrons kept at the defect, 39 levels moved by 0.05 eV (root mean square; 4% of that gap), and 81 formation energies by 0.06, but 20 others, in which more than five atoms move over 0.5 Å, by 0.18 (15%). At the same structures, 16 r²SCAN levels differed in VASP by 0.04 eV, and 40 formation energies by 0.07 (root mean squares; 3 and 5% of the gap). From each method's conduction edge, 29 levels lay on average 0.57 eV higher in r²SCAN than in the RPA with G₀W₀'s edge, and 0.40 higher in HSE06 (19 and 14% of G₀W₀'s gap). DD-PBE0's and HISS's differed from the RPA's by 2 and 5% of it (root mean squares), though their gaps are 17% wider.", "lab_check": "We found no measured thermodynamic level or formation energy of this defect in an amorphous film, so those and their trends with composition are unchecked. HSE06's gap of amorphous InGaZnO₄ is 21% under measured ones, and DD-PBE0's and HISS's are 8 to 9% over.", "cell": {"atoms": "Ga72 O108", "side_Å": 12.95, "film's_density_g/cm³": 5.26}, "site": "cell 1, site 108 (Ga3), an O that was chosen at random, apart from its cell's others", "that_O_in_the_perfect_film": {"its_metals_(and_how_many_O_each_has)": "Ga at 1.81 Å (5 O), Ga at 1.89 Å (5 O), Ga at 1.90 Å (4 O)", "Bader_charge_e": -1.32, "electron's_potential_energy_over_the_mean_at_O_eV": -0.1, "atoms_within_3.5_Å_xyz": "O 0.00 0.00 0.00; Ga 0.19 -0.83 1.60; Ga -1.57 0.21 -1.03; Ga 1.12 0.94 -1.22; O -0.42 1.12 -2.23; O 1.93 0.60 1.67; O -1.77 -1.32 1.77; O -2.68 0.88 0.37; O 1.10 2.61 -0.41; O -1.87 -1.64 -1.51; O 1.99 -0.33 -2.20; O 0.86 -2.75 -1.10; Ga 1.51 2.38 1.37; O 0.95 -2.56 1.66; O -0.10 -0.13 3.31; Ga -2.70 0.25 2.13"}, "cell's_gap_eV": {"r²SCAN": 2.5, "HSE06": 3.66, "DD-PBE0": 4.97, "HISS": 4.72, "HSE06, relaxed": 3.69}, "calculated_static_permittivity_in_the_correction": 11.1, "charges": [{"charge": "+2", "starting_structures": "31", "hydrogen_is": "one H on metal and a hydroxyl", "hydrogen": [{"nearest_O_Å": 2.514, "its_metals": "Ga at 1.64 Å (4 O), Ga at 1.79 Å (4 O)", "other_H_Å": 3.558, "Bader_charge_e": -0.45}, {"nearest_O_Å": 0.985, "next_O_Å": 1.79, "between_those_O_Å": 2.77, "nearest_O's_metals": "Ga at 1.85 Å (4 O), Ga at 2.16 Å (5 O)", "other_H_Å": 3.558, "Bader_charge_e": 0.63}], "from_the_chosen_site_Å": 1.59, "film's_change": {"furthest_move": "Ga by 0.84 Å", "move_over_0.5_Å": "2 Ga and 1 O", "bonds_broken": "1 Ga–O", "bonds_made": "2 Ga–O"}, "H's_wavenumbers_cm⁻¹": [3323, 1709, 1190, 994, 762, 613], "formation_energy_eV": {"r²SCAN": 4.37, "HSE06": 4.81, "DD-PBE0": 6.0, "HISS": 6.02, "HSE06, relaxed": 4.86}, "of_which_the_images'_correction_in_r²SCAN_eV": 0.5, "to_add_for_a_free_energy_eV": {"for its O, against 0.2 bar of O₂": {"100 °C": -0.4}, "for its H, against 0.05 bar of H₂": {"100 °C": 0.77}, "note": "Those two gases can't be in equilibrium together. In H₂, water sets a far lower potential for O, which wasn't calculated."}}, {"charge": "+1", "starting_structures": "3, of which 1 gave electrons to the conduction band", "hydrogen_is": "one H on metal and a hydroxyl", "hydrogen": [{"nearest_O_Å": 2.733, "its_metals": "Ga at 1.59 Å (3 O), Ga at 2.02 Å (4 O)", "other_H_Å": 2.505, "Bader_charge_e": -0.44}, {"nearest_O_Å": 0.988, "next_O_Å": 2.83, "between_those_O_Å": 3.0, "nearest_O's_metals": "Ga at 1.93 Å (4 O), Ga at 1.94 Å (4 O)", "other_H_Å": 2.505, "Bader_charge_e": 0.54}], "trapped_electrons": {"of_the_highest_filled_level": "Ga with 4 O has 31% (and gains 0.50 e)"}, "from_the_chosen_site_Å": 1.18, "film's_change": {"furthest_move": "Ga by 0.62 Å", "move_over_0.5_Å": "1 Ga and 1 O", "bonds_broken": "1 Ga–O", "bonds_made": "2 Ga–O"}, "trapped_electrons'_Kohn–Sham_level_eV": {"r²SCAN": -0.57, "HSE06": -1.12, "DD-PBE0": -2.22, "HISS": -1.7, "HSE06, relaxed": -1.22}, "formation_energy_eV": {"r²SCAN": 5.01, "HSE06": 5.19, "DD-PBE0": 5.79, "HISS": 5.92, "HSE06, relaxed": 5.21}, "of_which_the_images'_correction_in_r²SCAN_eV": 0.14}, {"charge": "0", "starting_structures": "39", "hydrogen_is": "two H on metals", "hydrogen": [{"nearest_O_Å": 2.578, "its_metals": "Ga at 1.62 Å (4 O), Ga at 1.83 Å (4 O)", "other_H_Å": 2.709, "Bader_charge_e": -0.46}, {"nearest_O_Å": 2.383, "its_metals": "Ga at 1.52 Å (4 O)", "other_H_Å": 2.709, "Bader_charge_e": -0.34}], "from_the_chosen_site_Å": 1.15, "film's_change": {"furthest_move": "O by 0.61 Å", "move_over_0.5_Å": "2 O and 1 Ga", "bonds_broken": "1 Ga–O", "bonds_made": "2 Ga–O"}, "H's_wavenumbers_cm⁻¹": [2068, 1745, 959, 839, 616, 547], "formation_energy_eV": {"r²SCAN": 4.17, "HSE06": 4.12, "DD-PBE0": 4.19, "HISS": 4.42, "HSE06, relaxed": 4.12}, "a_lower_form_one_hop_away": {"hop": "from two H on metals to one H on metal and a hydroxyl", "barrier_in_r²SCAN_eV": 1.28, "formation_energy_eV": {"r²SCAN": 4.03, "HSE06": 3.91, "DD-PBE0": 4.02, "HISS": 4.34, "HSE06, relaxed": 3.91}}, "to_add_for_a_free_energy_eV": {"for its O, against 0.2 bar of O₂": {"100 °C": -0.4}, "for its H, against 0.05 bar of H₂": {"100 °C": 0.65}, "note": "Those two gases can't be in equilibrium together. In H₂, water sets a far lower potential for O, which wasn't calculated."}}], "level_(+2/0)_from_the_conduction_edge_eV": {"r²SCAN": -0.1, "HSE06": -0.35, "DD-PBE0": -0.91, "HISS": -0.8, "HSE06, relaxed": -0.37}, "that_level_with_the_lower_forms_one_hop_away_eV": {"r²SCAN": -0.17, "HSE06": -0.45, "DD-PBE0": -0.99, "HISS": -0.84, "HSE06, relaxed": -0.48}, "stable_charge_at_the_conduction_edge,_before_any_hop": {"r²SCAN": "0", "HSE06": "0", "DD-PBE0": "0", "HISS": "0", "HSE06, relaxed": "0"}, "those_methods_agree_on_it": true, "formation_energy_of_this_site's_vacancy_with_no_H,_before_any_settling_elsewhere,_by_charge_eV": {"+2": {"r²SCAN": 6.23, "HSE06": 6.64, "DD-PBE0": 7.87, "HISS": 7.94, "HSE06, relaxed": 6.68}, "0": {"r²SCAN": 3.72, "HSE06": 3.59, "DD-PBE0": 3.74, "HISS": 4.07, "HSE06, relaxed": 3.58}}, "energy_of_filling_it_from_H₂,_for_each_H,_with_electrons_at_the_conduction_edge_eV": {"from charge 0 to 0": {"r²SCAN": 0.22, "HSE06": 0.26, "DD-PBE0": 0.23, "HISS": 0.18, "HSE06, relaxed": 0.27}, "from charge +2 to 0": {"r²SCAN": -1.03, "HSE06": -1.26, "DD-PBE0": -1.84, "HISS": -1.76, "HSE06, relaxed": -1.28}}, "notes": ["At charge +1, in r²SCAN, the highest filled level lies over the conduction edge or within 0.6 eV of it, so in a larger cell the band may take its electrons."], "note_on_the_runs": "A run of rough relaxations has up to four, with the time of all and the steps of the longest.", "run_times": ["rough r²SCAN relaxations of a search, in our DFT code, 23 runs (180 to 181 atoms): 86 to 585 s each on 8 vCPUs (AMD EPYC).", "relaxations with a learned potential, and not DFT, 2 runs (181 atoms): 7 to 8 s each on one shared H100.", "r²SCAN relaxation and single point, in our DFT code, 3 runs (181 atoms): 271 to 732 s each on 8 vCPUs (AMD EPYC).", "single points in HSE06, DD-PBE0, HISS, with the search for lower states, in our DFT code, 4 runs (180 to 181 atoms): 35 to 157 s each on one H200.", "HSE06 relaxation and single point, in our DFT code, 4 runs (180 to 181 atoms): 19 to 65 s each on one H200.", "r²SCAN force constants by finite differences, in our DFT code, 2 runs (181 atoms): 613 to 628 s each on 8 vCPUs (AMD EPYC).", "the molecule O₂ in each method, in our DFT code (2 atoms): 46 s on one H200.", "the molecule H₂ in each method, in our DFT code (2 atoms): 47 s on one H200.", "r²SCAN force constants by finite differences, in our DFT code (180 atoms): 10 s on one H200.", "rough r²SCAN relaxations of a search, in our DFT code (180 atoms): 8 s on one H200.", "r²SCAN relaxation and single point, in our DFT code (180 atoms): 22 s on one H200.", "single points in r²SCAN, HSE06, DD-PBE0, HISS, with the search for lower states, in our DFT code (180 atoms): 126 s on one H200.", "single points in HSE06, with the search for lower states, in our DFT code (180 atoms): 99 s on one H200."]}